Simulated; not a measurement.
{"formula": "Li2BaSiO4", "space_group": "P6_3cm", "property": "lattice thermal conductivity", "of": {"temperature_K": 600}, "method": {"name": "the phonons' Boltzmann equation with three-phonon, four-phonon and isotope scattering, and wave-like tunnelling between branches, on forces from r²SCAN", "program": "The DFT code, phono3py 4.13 and FourPhonon 1.3, with our own scripts for the force constants", "known_error": "In our tests near 300 K, some in PBEsol, crystals that were too anharmonic for this method or had imaginary modes came out at 0.3 to 4 times the measured value."}, "notes": ["Wavevectors q are in the reciprocal axes of the conventional cell.", "The remaining notes are on the crystal's structure and ground state.", "The gap in r²SCAN is typically 20 to 30% too narrow, by our tests."], "caution": "Some of these results are doubtful; see the notes after them.", "values": {"conductivity_W_per_m_K": null}, "structure": {"cell": {"a": 8.101, "c": 10.581}, "sites": [["Li", "6c", 0.2262, 0, 0], ["Li", "6c", 0.2671, 0, 0.3615], ["Ba", "6c", 0.4265, 0, 0.6486], ["Si", "2a", 0, 0, 0.2327], ["Si", "4b", "1/3", "2/3", 0.4022], ["O", "2a", 0, 0, 0.391], ["O", "4b", "1/3", "2/3", 0.2481], ["O", "6c", 0.1926, 0, 0.1859], ["O", "12d", 0.2241, 0.4462, 0.9529]], "relaxed_in": "r²SCAN", "starting_structure": "a measured one from the Crystallography Open Database"}, "ground_state": {"method": "r²SCAN", "program": "dft", "energy_above_hull_meV_per_atom": 0, "magnetic_order": "none"}, "notes_on_the_results": {"notes": ["The conductivity isn't settled, since at 600 K the calculated widths of its phonons are on average 9.3% of their frequencies, and we trust this perturbation theory only up to 8%. The fitted force constants give no imaginary phonon.", "The solution itself came to 1.01 W/(m K), as a mean over directions. That and the figures below may be far off, and count as no values. In our tests, crystals that were too anharmonic mostly came out at 0.4 to 0.9 times their measured conductivities, but CuI at 4 times. The force constants were fitted to the forces in 30 randomly displaced supercells, with Born charges found by perturbation theory with r²SCAN.", "By direction, the solution came to 1.10 W/(m K) in the plane of a and b, and 0.82 along c.", "The heat capacity is 2.97 MJ/(m³ K). In displacements as large as classical thermal motion's, the cubic forces are 23% of the harmonic ones. The strongest bonds set that figure, which says little of a loosely held atom. Over all the modes, most of which carry little heat, the phonons' widths are on average 9.3% of their frequencies. Four-phonon collisions make 23% of the scattering of those that carry the heat.", "Half of the heat is carried by phonons below 75 cm⁻¹, and nine tenths below 449, in a spectrum that reaches 986 and whose widest gap runs from 638 to 776. Half is carried by free paths of over 1.1 nm, in modes that hold 1.3% of the heat capacity. Half is carried by phonons that are faster than 1.8 km/s, and half by those that live longer than 0.94 ps. These medians follow whichever modes still carry the heat, so more scattering can raise them.", "By frequency, in steps of 100 cm⁻¹ from zero, the shares of the heat are 59, 18, 9, 3, 3 and 5%, with 4% above 600. By branch, counted from the lowest at each wavevector, the first 6 carry 20, 10, 1, 0, 5 and 1%, and the other 138 together 63%.", "These are the 8 modes with the largest shares of the heat on this mesh of 75 wavevectors, each with its number of equivalent wavevectors, its frequency, speed and lifetime, and their joint share: branch 1 at q = (1/5, 0, 0), ×6, 28 cm⁻¹, 2.6 km/s, 5.3 ps, 11.6%; branch 11 at q = (1/5, 0, 1/3), ×12, 76 cm⁻¹, 2.8 km/s, 1.8 ps, 9.6%; branch 1 at q = (1/5, 0, 1/3), ×12, 37 cm⁻¹, 1.8 km/s, 2.3 ps, 5.0%; branch 2 at q = (1/5, 0, 0), ×6, 31 cm⁻¹, 2.6 km/s, 2.0 ps, 4.6%; branch 5 at q = (1/5, 0, 0), ×6, 48 cm⁻¹, 2.3 km/s, 2.1 ps, 3.7%; branch 1 at q = (0, 0, 1/3), ×2, 33 cm⁻¹, 2.5 km/s, 3.6 ps, 3.3%; branch 2 at q = (0, 0, 1/3), ×2, 33 cm⁻¹, 2.5 km/s, 3.6 ps, 3.3%; branch 2 at q = (1/5, 0, 1/3), ×12, 39 cm⁻¹, 1.6 km/s, 1.2 ps, 2.0%. The modes nearest Γ also stand for the longer waves that the mesh misses, so their shares, and those of the lowest frequencies, depend on the mesh. The four-phonon rates are sampled at random, so the lifetime and share of a mode that is scattered mostly that way can be far off.", "It would be 12% higher without four-phonon scattering, 1% higher with one isotope of each element, and the same by relaxation times, which treat every collision as resisting the flow. Tunnelling between modes gives 72% of it, or 0.73 W/(m K), which is left out of the shares of the heat above. Our own correction for the longest sound waves, which phono3py's mesh samples poorly, gives 4% of the conductivity. In grains of 100 nm, whose walls scatter every phonon, it is 1.00 W/(m K), or 99% as much. That includes 0.73 W/(m K) of tunnelling, which was calculated again with the walls' scattering added to the modes' widths. Of the heat in those grains, tunnelling aside, half is carried below 76 cm⁻¹ and nine tenths below 454, and the lowest three branches carry 29%. With tunnelling, the conductivity within such a grain is 1.09 W/(m K) along a, 1.09 along b and 0.81 along c. Tunnelling isn't calculated again for the mean values without four-phonon scattering and with one isotope of each element, but is held at 0.73 W/(m K).", "By the fitted force constants, the lowest optical mode at Γ is 41 cm⁻¹, with 83% of its kinetic energy on Ba and 13% on O; and the lowest mode of the waves that double the cell, at L, is 40 cm⁻¹, with 92% of its kinetic energy on Ba. A mode can be low because its atoms are heavy, so these shares needn't show which atom is held most loosely.", "At 600 K its phonons are strongly damped. Heat then also shifts their frequencies, which is left out, and can change the value by a third or more.", "A separate calculation of its harmonic spectrum, by frozen waves, found no imaginary mode at its own wavevectors."]}, "run_times": {"this_property": ["Drawing of randomly displaced supercells: 3 s on 4 vCPUs (AMD EPYC).", "r²SCAN single point, 34 runs: from 11 s (144 atoms, 2 k-points) to 47 s (240 atoms, 4 k-points) on 16 vCPUs (AMD EPYC), summing to 12 min.", "r²SCAN DFPT permittivity and Born charges with their ground state (48 atoms, 3×3×3 k-mesh, further k-points of its own for the field's response): 30 s on 16 vCPUs (AMD EPYC).", "phono3py and FourPhonon, phonon Boltzmann transport with three-phonon scattering and randomly sampled four-phonon processes, after a fit of force constants to given forces (48 atoms, 75 three-phonon q-points): 3.8 min on 16 vCPUs (Intel Xeon).", "Together these used 4.3 vCPU-hours."]}}